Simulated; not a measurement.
{"formula": "EuZnGeS4", "space_group": "Fddd", "property": "the band gap in LAK, TASK, mTASK or HLE17, semilocal stand-ins for a hybrid", "method": {"name": "a meta-GGA made for gaps, starting from the crystal as relaxed in r²SCAN", "program": "VASP 6.6.1", "settings": {"functional": "LAK"}, "in_general": "Each meta-GGA is self-consistent on the ground state's structure and magnetic order, without spin–orbit coupling. Against measured gaps, our mean signed errors for s–p semiconductors and for insulators over 4.5 eV were: TASK +0.1 and −0.5 eV, mTASK +0.4 and +0.5, LAK −0.2 and −2.4, HLE17 −0.3 and −1.7, and r²SCAN −0.6 and −2.5. All were low for oxides with empty d shells, and TASK averaged −0.7 in oxides and fluorides. VASP gives the levels, and our own scripts find the band edges. Any check in GPAW calls Libxc through a wrapper of our own for LAK and HLE17, and makes some of its PAW files afresh.", "caveats": ["The ground state's runs didn't search the filling of the open d or f shell, so a state of lower energy, perhaps with a gap, may have been missed.", "Its measured Zn–S and Ge–S bonds are about equally long, so Zn and Ge are probably mixed in the real crystal. Here they are ordered."]}, "values": {"band_gap_in_LAK_in_eV": null, "excess_of_the_least_direct_gap_over_the_band_gap_in_LAK_in_eV": null}, "structure": {"origin_choice": 2, "cell": {"a": 12.191, "b": 20.428, "c": 20.531}, "sites": [["Eu", "8a", 0.125, 0.125, 0.125], ["Eu", "8b", 0.125, 0.125, 0.625], ["Eu", "16g", 0.125, 0.125, 0.3695], ["Zn", "32h", 0.0873, 0.2958, 0.2467], ["Ge", "32h", 0.1304, 0.2598, 0.7526], ["S", "32h", 0.0086, -0.0012, 0.9115], ["S", "32h", 0.0053, 0.2505, 0.6684], ["S", "32h", 0.0094, 0.344, 0.4998], ["S", "32h", 0.0176, 0.0795, 0.751]], "relaxed_in": "r²SCAN", "starting_structure": "a measured one from the Crystallography Open Database"}, "notes_on_the_results": {"notes": ["Band gap in LAK, by VASP, on the structure and in the magnetic order that r²SCAN gave: not settled, since the electrons did not reach self-consistency. VASP's last run ended with a residual of 0.176 in the density, where under 0.02 is needed."]}, "run_times": {"this_calculation": ["VASP, LAK ground state and band-edge search, including its r²SCAN start, with its SCF unconverged (56 atoms, 3×3×3 k-mesh, spin-polarised): 10 h on 60 vCPUs (Intel Xeon)."]}}